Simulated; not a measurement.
{"formula": "Cu2GeS3", "space_group": "Cc", "property": "lattice thermal conductivity", "of": {"temperature_K": 300}, "method": {"name": "the phonons' Boltzmann equation with three-phonon, four-phonon and isotope scattering, and wave-like tunnelling between branches, on forces from r²SCAN", "program": "The DFT code, phono3py 4.13 and FourPhonon 1.3, with our own scripts for the force constants", "known_error": "In our test of r²SCAN near 300 K on 44 crystals that are bonded in three dimensions, it lay typically 13% above single crystals' measured values and 50% above polycrystals', and one in ten was off by a factor of 2."}, "notes": ["The crystal is taken as perfectly ordered, and any mixing of its elements on one kind of site, as in a solid solution, would usually lower the conductivity, and greatly if their masses differ widely.", "The conductivity is a mean over directions, for the perfect lattice as it is at 0 K, whether or not that survives to this temperature.", "The force constants were fitted to the forces in 142 randomly displaced supercells, with Born charges found by perturbation theory with r²SCAN.", "The strongest bonds set the cubic forces' share, which says little of a loosely held atom.", "The carriers' medians are weighted by the heat that each mode carries, and that of the free path needn't be the product of the other two. These medians follow whichever modes still carry the heat, so more scattering can raise them.", "Branches are counted from the lowest at each wavevector.", "The phonons' mesh has 810 wavevectors, and a listed mode's share of the heat is that of all its equivalent wavevectors together. The modes nearest Γ also stand for the longer waves that the mesh misses, so their shares, and those of the lowest frequencies, depend on the mesh.", "Tunnelling between branches is in the conductivity, and is left out of the shares of the heat and of the medians.", "The grains' walls are taken to scatter every phonon. The values by axis within one grain have the bulk crystal's tunnelling.", "This cell is nearly made up of copies of a smaller one, whose branches it folds together, so tunnelling's share isn't settled. In our test, on structures that a learned potential relaxed and with its forces, practically pure MgO, Si and AlN in cells of 16 to 64 atoms got 11 to 25% less conductivity than in their own cells, and up to 22% of it counted as tunnelling, against under 1%.", "An element's sites are numbered in the order in which the structure lists them.", "Wavevectors q are in the reciprocal axes of the conventional cell.", "The remaining notes are on the crystal's structure and ground state.", "r²SCAN puts Cu's and Ag's filled d levels too high, so such a compound's gap is typically 0.6 to 1.1 eV too narrow, and can close."], "values": {"conductivity_W_per_m_K": 6.0, "conductivity_by_axis_W_per_m_K": {"a": 6.2, "b": 6.0, "c": 6.2}, "principal_conductivities_W_per_m_K": [5.7, 6.0, 6.4], "isotopically_pure_conductivity_W_per_m_K": 6.1, "conductivity_in_100_nm_grains_W_per_m_K": 2.7, "conductivity_by_axis_within_one_100_nm_grain_W_per_m_K": {"a": 2.7, "b": 2.6, "c": 2.8}, "frequency_below_which_heat_is_carried_in_100_nm_grains_cm-1": {"50%": 50, "90%": 87}, "percent_of_heat_by_the_lowest_three_branches_in_100_nm_grains": 85, "lattice_thermal_diffusivity_mm2_per_s": 2.9, "isochoric_heat_capacity_MJ_per_m3_K": 2.05, "heat_carriers": {"median_free_path_nm": 140, "median_speed_km_per_s": 2.7, "median_lifetime_ps": 44, "percent_of_heat_capacity_that_carries_half_the_heat": 0.33}, "frequency_below_which_heat_is_carried_cm-1": {"50%": 37, "90%": 64}, "percent_of_heat_by_frequency_cm-1": {"0 to 20": 10, "20 to 30": 20, "30 to 40": 22, "40 to 50": 20, "50 to 60": 14, "60 to 70": 8, "70 to 80": 2, "80 to 90": 1, "over 90": 4}, "percent_of_heat_by_branch": {"1": 40, "2": 32, "3": 21, "4": 1, "5": 1, "6": 0, "7 to 36": 5}, "modes_that_carry_the_most_heat": [{"branch": 3, "at": "q = (0, 1/5, 0)", "equivalent_wavevectors": 2, "frequency_cm-1": 33, "speed_km_per_s": 5.5, "lifetime_ps": 73, "percent_of_heat": 3.2}, {"branch": 2, "at": "q = (1/9, 0, 0)", "equivalent_wavevectors": 2, "frequency_cm-1": 16, "speed_km_per_s": 2.8, "lifetime_ps": 260, "percent_of_heat": 2.9}, {"branch": 1, "at": "q = (0, 1/5, 1/9)", "equivalent_wavevectors": 4, "frequency_cm-1": 22, "speed_km_per_s": 3.2, "lifetime_ps": 100, "percent_of_heat": 2.6}, {"branch": 3, "at": "q = (0, 0, 1/9)", "equivalent_wavevectors": 2, "frequency_cm-1": 34, "speed_km_per_s": 5.5, "lifetime_ps": 59, "percent_of_heat": 2.5}, {"branch": 3, "at": "q = (1/9, 0, −1/9)", "equivalent_wavevectors": 2, "frequency_cm-1": 35, "speed_km_per_s": 4.8, "lifetime_ps": 74, "percent_of_heat": 2.5}, {"branch": 3, "at": "q = (0, 1/5, 1/9)", "equivalent_wavevectors": 4, "frequency_cm-1": 44, "speed_km_per_s": 5.1, "lifetime_ps": 39, "percent_of_heat": 2.5}, {"branch": 1, "at": "q = (1/9, 1/5, 0)", "equivalent_wavevectors": 4, "frequency_cm-1": 22, "speed_km_per_s": 3.1, "lifetime_ps": 99, "percent_of_heat": 2.5}, {"branch": 2, "at": "q = (0, 1/5, 0)", "equivalent_wavevectors": 2, "frequency_cm-1": 20, "speed_km_per_s": 3.3, "lifetime_ps": 150, "percent_of_heat": 2.4}], "heat_capacity_weighted_anharmonic_linewidth_percent_of_frequency": 3.5, "cubic_forces_at_classical_thermal_displacements_percent_of_harmonic": 23, "four_phonon_percent_of_heat_carrying_phonons_scattering": 13, "tunnelling_percent_of_conductivity": null}, "measured": ["Measured: thermal conductivity 1.2 W/(m K) (polycrystal, 298 K)."], "structure": {"cell": {"a": 6.423, "b": 11.211, "c": 6.443, "beta": 109.05}, "sites": [["Cu", "4a", 0, 0.0848, 0], ["Cu", "4a", 0.0043, 0.2521, 0.4993], ["Ge", "4a", 0.02, 0.4126, 0.0186], ["S", "4a", 0.3796, 0.0824, 0.1328], ["S", "4a", 0.3807, 0.2471, 0.6259], ["S", "4a", 0.384, 0.4155, 0.1243]], "relaxed_in": "r²SCAN", "starting_structure": "a calculated one from the Materials Project"}, "ground_state": {"method": "r²SCAN", "program": "dft", "energy_above_hull_meV_per_atom": 9, "magnetic_order": "none"}, "notes_on_the_results": {"notes": ["The direction of the lowest principal value lies 33° from the normal to a and b.", "The conductivity would be 15% higher without four-phonon scattering, and unchanged in the relaxation-time approximation.", "Our own correction for the longest sound waves, which phono3py's mesh samples poorly, gives 18% of the conductivity.", "Tunnelling isn't calculated again for the mean values without four-phonon scattering, with one isotope of each element and in grains, but is held at 0.19 W/(m K).", "By the fitted force constants, the lowest optical mode at Γ is 67 cm⁻¹, moving the atoms mostly along a, with 68% of its kinetic energy on Cu (38% on Cu2 and 30% on Cu1), 21% on S and 11% on Ge; and the lowest mode of the waves that double the cell, at q = (0, 0, 1/2), is 53 cm⁻¹, with 57% of its kinetic energy on Cu (30% on Cu2 and 27% on Cu1), 26% on S and 17% on Ge.", "A separate calculation of its harmonic spectrum, by frozen waves, found no imaginary mode at its own wavevectors."]}, "run_times": {"this_property": ["Drawing of randomly displaced supercells: 1 s on 4 vCPUs (Intel Xeon).", "r²SCAN single point, 146 runs: from 14 s (36 atoms, 24 k-points) to 1.9 min (60 atoms, 72 k-points) on 16 vCPUs (AMD EPYC), summing to 81 min.", "r²SCAN DFPT permittivity and Born charges with their ground state (12 atoms, 192 k-points, further k-points of its own for the field's response): 94 s on 16 vCPUs (AMD EPYC).", "phono3py and FourPhonon, phonon Boltzmann transport with three-phonon scattering and randomly sampled four-phonon processes, after a fit of force constants to given forces (12 atoms, 810 three-phonon q-points): 6.5 min on 16 vCPUs (AMD EPYC).", "Together these used 24 vCPU-hours."]}}